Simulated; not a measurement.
{"formula": "Ti5CuSb3", "space_group": "P6_3/mcm", "property": "Raman spectrum", "method": {"name": "harmonic modes at Γ, from force constants by perturbation theory in r²SCAN", "program": "The DFT code, with our own scripts for the modes and their symmetries", "known_error": "In our tests on 8 metals, half of 23 measured Raman lines were met within 2.1%, but three were 13 to 15% off."}, "notes": ["Only a few kinds of bond are examined in naming a mode's motion, so it may also stretch others.", "The lines' areas aren't calculated.", "The k-points can move a metal's low modes far: in our tests a denser mesh raised one by half in one metal, and made a large imaginary one real in another.", "The values leave out spin–orbit coupling."], "caution": "Some of these results are doubtful; see the notes after them.", "structure": {"cell": {"a": 8.145, "c": 5.476}, "sites": [["Ti", "4d", "1/3", "2/3", 0], ["Ti", "6g", 0.2671, 0, 0.25], ["Cu", "2b", 0, 0, 0], ["Sb", "6g", 0.617, 0, 0.25]], "relaxed_in": "r²SCAN", "starting_structure": "a calculated one from the Materials Project"}, "values": {"lines_allowed_by_symmetry": 10, "strongest_line_cm-1": null, "strongest_line_percent_of_area": null, "strongest_line_efficiency_1e-9_per_cm_per_sr": null, "total_efficiency_1e-9_per_cm_per_sr": null, "lines": [{"frequency_cm-1": 111, "symmetry": "E2g", "kinetic_energy_and_motion": "Sb 72%, Ti 28%"}, {"frequency_cm-1": 113, "symmetry": "E1g", "kinetic_energy_and_motion": "Sb 76%, Ti 24%"}, {"frequency_cm-1": 142, "symmetry": "A1g", "kinetic_energy_and_motion": "Sb 84%, Ti 16%"}, {"frequency_cm-1": 152, "symmetry": "E2g", "kinetic_energy_and_motion": "Sb 85%"}, {"frequency_cm-1": 221, "symmetry": "E1g", "kinetic_energy_and_motion": "Ti 87%; stretches Ti–Sb"}, {"frequency_cm-1": 226, "symmetry": "E2g", "kinetic_energy_and_motion": "Ti 86%; stretches Ti–Sb"}, {"frequency_cm-1": 238, "symmetry": "E2g", "kinetic_energy_and_motion": "Ti 94%"}, {"frequency_cm-1": 248, "symmetry": "E1g", "kinetic_energy_and_motion": "Ti 89%; stretches Ti–Sb"}, {"frequency_cm-1": 256, "symmetry": "E2g", "kinetic_energy_and_motion": "Ti 77%, Sb 23%; stretches Ti–Sb"}, {"frequency_cm-1": 258, "symmetry": "A1g", "kinetic_energy_and_motion": "Ti 84%, Sb 16%; stretches Ti–Sb"}], "optical_modes_by_where_symmetry_allows_them": {"Raman": "2A1g + 3E1g + 5E2g", "infrared": "3A2u + 5E1u", "neither Raman nor infrared": "3A2g + B1g + 4B1u + 2B2g + 2B2u + 4E2u"}}, "ground_state": {"method": "r²SCAN", "program": "dft", "energy_above_hull_meV_per_atom": 0, "magnetic_order": "none"}, "notes_on_the_results": {"notes": ["In r²SCAN the crystal has no gap, so any laser would be in resonance.", "A separate calculation of its harmonic spectrum, by frozen waves, found no imaginary mode at its own wavevectors."]}, "run_times": {"this_property": ["r²SCAN DFPT Γ-point phonons with their ground state (18 atoms, 324 k-points): 35 min on 16 vCPUs (AMD EPYC)."]}}